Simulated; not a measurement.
{"formula": "BaMgPt2Zn", "space_group": "I-4m2", "property": "Bader charges", "method": {"name": "r²SCAN, with Bader's analysis of the density", "program": "our DFT code", "known_error": "In our tests on over 100 crystals, our DFT code's and VASP's mean charges of an element differed by 0.01 e in the median, and by about 0.3 e at most, in perchlorates, where our DFT code's match a calculation with all the electrons."}, "notes": ["A Bader charge is not an oxidation state: in a salt it's usually smaller, and in an alloy it also counts how the atoms share the space.", "Our own script averages the atoms' charges, and gives any maximum of the density on a bond between two like atoms of a non-metal or metalloid to those atoms.", "Electrons between the atoms, as in an electride, count as an atom's unless the density has a maximum there.", "The values leave out spin–orbit coupling."], "values": {"mean_charges_e": {"Ba": 1.28, "Mg": 1.55, "Pt": -1.54, "Zn": 0.24}, "mean_basin_volumes_Å3": {"Ba": 24.6, "Mg": 6.4, "Pt": 30.5, "Zn": 16.2}}, "structure": {"cell": {"a": 4.312, "c": 11.638}, "sites": [["Ba", "2a", 0, 0, 0], ["Mg", "2c", 0, 0.5, 0.25], ["Pt", "4e", 0, 0, 0.3823], ["Zn", "2d", 0, 0.5, 0.75]], "relaxed_in": "r²SCAN", "starting_structure": "a calculated one from the Open Quantum Materials Database"}, "ground_state": {"method": "r²SCAN", "program": "our DFT code", "energy_above_hull_meV_per_atom": 33, "magnetic_order": "none"}, "run_times": {"this_property": ["Our DFT code, r²SCAN single point with Bader charges (5 atoms, 864 k-points): 22 s on 4 vCPUs (AMD EPYC)."]}}